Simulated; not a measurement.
{"formula": "CdS", "space_group": "F-43m", "property": "phonon-limited carrier mobility", "of": {"carriers": "holes"}, "method": {"name": "Iterated Boltzmann equation with all phonons and electron–phonon matrix elements in PBEsol at the structure given, dipoles and quadrupoles included, on bands that our own script fitted to HSE06's, with spin–orbit coupling in the bands but not in the permittivities", "program": "ABINIT 10.8.3, and our DFT code for HSE06's bands", "known_error": "It leaves out defects, dopants and two-phonon scattering, and in our tests on ten mobilities it gave 0.7 to 3.2 times the measured value, and typically 1.7 times."}, "notes": ["The remaining notes are on the crystal's structure and ground state.", "The gap in r²SCAN is typically 20 to 30% too narrow, by our tests."], "caution": "Some of these results are doubtful; see the notes after them.", "values": {"drift_mobility_300K_cm2_per_V_s": 33, "weighted_mobility_300K_cm2_per_V_s": 68, "diffusion_coefficient_300K_cm2_per_s": 0.85, "momentum_relaxation_time_300K_fs": 19, "acoustic_branches_share_of_resistance_to_nearest_5_percent": 10, "conductivity_mass_300K_in_electron_masses": 1.0, "density_of_states_mass_of_all_valleys_300K_in_electron_masses": 1.6, "effective_density_of_states_300K_1e19_per_cm3": 5.2, "modelled_seebeck_coefficient_at_1e18_per_cm3_300K_microvolt_per_K": 530, "modelled_highest_power_factor_300K_microwatt_per_cm_K2": 11, "electronic_permittivity": 5.3, "static_permittivity": 9.2, "highest_phonon_energy_meV": 36}, "structure": {"cell": {"a": 5.878}, "sites": [["Cd", "4a", 0, 0, 0], ["S", "4c", 0.25, 0.25, 0.25]], "relaxed_in": "r²SCAN", "starting_structure": "a measured one from the Crystallography Open Database"}, "ground_state": {"method": "r²SCAN", "program": "our DFT code", "energy_above_hull_meV_per_atom": 0, "magnetic_order": "none"}, "notes_on_the_results": {"notes": ["The power factor isn't converged with the carriers' mesh of wavevectors.", "The holes lie in one valley at Γ. The band nearest the gap holds 84% of the holes, and the next bands hold the rest.", "The permittivities are PBEsol's, with its gap widened by 1.15 eV, as much as HSE06 widens it between PBEsol's edges. 1/ε∞ − 1/ε₀, together with the polar phonons' energy, sets how strongly those of long wavelength scatter. At shorter wavelengths the scattering keeps more of PBEsol's own screening.", "The Seebeck coefficient and the power factor are from a model with these carriers alone, in which the conductivity is a power of the energy, fitted to the Boltzmann equation's solution. The power factor is the highest within the doping that the model covers, at about 10²⁰ per cm³. The model leaves out scattering by dopants, screening by their carriers, and phonon drag. In our tests on 19 samples of seven crystals, within the doping that it covers, it gave 0.3 to 1.4 times the measured Seebeck coefficients, and typically 0.8 times. It gave 1.2 to 6 times four measured power factors. With a third as many wavevectors the power factor is 27% higher, so it isn't converged. On that mesh the mobility changes the other way, so the difference comes from the model's fitted exponent or the density-of-states mass.", "With PBEsol's own bands (conductivity mass 1 mₑ) and electronic permittivity (6.5), the mobility would be about the same. With a third as many wavevectors for the carriers, the mobility is 4% lower."]}, "run_times": {"this_property": ["ABINIT, PBEsol search for band valleys with its ground state (2 atoms, bands with spin–orbit coupling): 1.9 min on 32 vCPUs (Intel Xeon).", "ABINIT, PBEsol DFPT electron–phonon coupling with its ground state and iterative Boltzmann mobilities (2 atoms, 4×4×4 q-mesh, k-meshes up to 44×44×44 near the band edge, bands with spin–orbit coupling): 13 min on 32 vCPUs (Intel Xeon)."]}}